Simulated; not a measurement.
{"formula": "Ta2W2O11", "space_group": "C2", "property": "effective masses", "method": {"name": "r²SCAN without spin–orbit coupling or phonons, as the bare bands' conductivity masses, averaged over each edge's carriers at 300 K", "program": "The DFT code and BoltzTraP2 26.3.1", "known_error": "We have no test on bands as narrow as its holes', whose masses depend strongly on the functional, and whose real carriers often hop as small polarons, while in our tests the electrons' masses of 12 semiconductors were 8% off HSE06's."}, "notes": ["A carrier's mass is the harmonic mean over directions.", "The distance to the next band is the least at one k-point, among the states within 0.1 eV of the edge.", "Spin–orbit coupling on its heavy atoms can change the masses markedly.", "Values are capped at 50 mₑ. A heavier mass is only rough, and the interpolation's noise can make it far too light.", "Coordinates of k are in the reciprocal axes of the conventional cell.", "The remaining notes are on the crystal's structure and ground state.", "The gap in r²SCAN is typically 20 to 30% too narrow, by our tests.", "With spin–orbit coupling a gap in r²SCAN is usually too narrow, so it needn't be nearer the real one than the gap without."], "caution": "The crystal's structure or ground state is in some doubt; see the notes after the results.", "values": {"electron_mass_mₑ": 2.4, "electron_masses_by_direction_mₑ": {"along b": 0.96, "at 5° from a": 5.8, "at 5° from the normal to the ab plane": "over 50"}, "electron_density_of_states_mass_mₑ": 3.6, "effective_density_of_conduction_states_at_300_K_per_cm3": 1.7e+20, "conduction_bottom_at": "zone-boundary point k = (0, 0, 0.5)", "distance_to_the_next_conduction_band_eV": 0.13, "hole_mass_mₑ": 3.5, "hole_masses_by_direction_mₑ": {"along a": 1.5, "along b": 5.5, "normal to the ab plane": "over 50"}, "hole_density_of_states_mass_mₑ": 6.8, "effective_density_of_valence_states_at_300_K_per_cm3": 4.4e+20, "valence_top_at": "near k = (1, 0.2, 0)", "distance_to_the_next_valence_band_eV": 0.1}, "structure": {"cell": {"a": 12.588, "b": 7.232, "c": 13.861, "beta": 114.86}, "sites": [["Ta", "4c", 0.2332, 0, 0.2717], ["Ta", "4c", 0.2492, 0.3315, 0.9613], ["W", "2a", 0, 0.1079, 0], ["W", "2b", 0, 0.5818, 0.5], ["W", "4c", 0.2296, 0.2729, 0.4878], ["O", "4c", 0.0904, 0.3635, 0.4727], ["O", "4c", 0.095, 0.2693, 0.9717], ["O", "4c", 0.0976, 0.7361, 0.4765], ["O", "4c", 0.0937, 0.9031, 0.98], ["O", "4c", 0.1058, 0.0885, 0.1491], ["O", "4c", 0.1054, 0.5605, 0.646], ["O", "4c", 0.1995, 0.8343, 0.3528], ["O", "4c", 0.2021, 0.2155, 0.3522], ["O", "4c", 0.2136, 0.5807, 0.9925], ["O", "4c", 0.2201, 0.3408, 0.8185], ["O", "4c", 0.222, 0.0346, 0.5246]], "relaxed_in": "r²SCAN", "starting_structure": "a calculated one from the Alexandria database"}, "ground_state": {"method": "r²SCAN", "program": "dft", "energy_above_hull_meV_per_atom": 111, "magnetic_order": "none"}, "notes_on_the_results": {"notes": ["Electrons, whose edge lies at the zone-boundary point k = (0, 0, 0.5): 0.96 mₑ along b, 5.85 at 5° from a and 54 at 5° from the normal to the ab plane, with a harmonic mean of 2.45. Their density-of-states mass, with all bands and valleys, is 3.56 mₑ. At the edge's own wavevector, the next band lies 0.18 eV higher. Among the states within 0.1 eV of the edge, that vertical distance falls to about 0.13 eV.", "Holes, whose edge lies at a point near k = (1, 0.2, 0): 1.48 mₑ along a, 5.50 along b and 21000 normal to the ab plane, with a harmonic mean of 3.49. Their density-of-states mass, with all bands and valleys, is 6.78 mₑ. At the edge's own wavevector, the next band lies 0.39 eV lower. Among the states within 0.1 eV of the edge, that vertical distance falls to about 0.10 eV.", "The remaining notes are on the crystal's structure and ground state.", "Another structure of this formula, one from OQMD in space group R-3m, lies 77 meV per atom below the crystal."]}, "run_times": {"this_property": ["r²SCAN single point with band energies, 5 runs (30 atoms, 15 k-points): from 20 s (bands at 34 k-points) to 2.7 min (bands at 320 k-points) on 16 vCPUs (AMD EPYC), summing to 8.3 min.", "r²SCAN single point with band energies (30 atoms, 15 k-points, bands at 1 k-point): 38 s on 4 vCPUs (AMD EPYC).", "BoltzTraP2, band interpolation and Boltzmann transport (30 atoms, 6 bands, 497 irreducible k-points): 5 s on 4 vCPUs (Intel Xeon).", "Together these used 2.3 vCPU-hours."]}}